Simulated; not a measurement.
{"formula": "CoSb(PO4)2", "space_group": "P-1", "property": "Mössbauer parameters", "of": {"nucleus": "121Sb"}, "method": {"name": "r²SCAN", "program": "dft", "known_error": "In our tests its isomer shifts missed 16 measured ones by 0.5 mm/s on average, and its quadrupole couplings missed 83 measured ones of various elements, three of them Sb's, by 10% in the median."}, "notes": ["The parameters are for atoms at rest. Velocities are for the γ ray of 37.13 keV. They are calculated without the U, on the structure and in the magnetic order that r²SCAN+U gave. The coupling is eQVzz, for the ground level's tabulated quadrupole moment Q of −543 mb (Stone, IAEA, INDC(NDS)-0833, 2021). A site's number counts its element's sites in the structure's order.", "The hyperfine field rests on the calculated magnetic order, leaves out its orbital and dipolar parts, and isn't given as a value. At Sb in Pd₂MnSb it was 15% too large (Phys. Rev. C 13, OSTI 7362589).", "The isomer shift is against InSb, from the density at the nucleus by a straight line that is fitted to the measured shifts of 16 sites. In our tests that line put InSb itself at +0.47 mm/s, and not at zero. How well it ranks similar crystals hasn't been tested.", "Spin–orbit coupling is left out, which can move the gradients at and beside Sb. In our tests it moved some heavy elements' by next to nothing, and Bi's in Bi₂Se₃ by over half.", "The gradients are those of the magnetic state, whose order, uneven filling of the orbitals or slight distortion can give a site a gradient or an asymmetry that the structure's symmetry forbids.", "The remaining notes are on the crystal's structure and ground state.", "In our tests on oxides, the gap in r²SCAN with a U missed measured ones by 0.5 eV on average, and was about as often too wide as too narrow.", "r²SCAN+U can choose the wrong magnetic order, or give one to a crystal that really has none."], "caution": "The crystal's structure or ground state is in some doubt; see the notes after the results.", "values": {"sites": {"Sb1": {"isomer_shift_mm_per_s": -8.98, "quadrupole_coupling_mm_per_s": 13.56, "Vzz_1e21_V_per_m2": -30.9, "asymmetry": 0.06, "Vzz_axis": "at 18° to its shortest bond (to O)", "contact_hyperfine_field_T": null}, "Sb2": {"isomer_shift_mm_per_s": 8.41, "quadrupole_coupling_mm_per_s": 3.04, "Vzz_1e21_V_per_m2": -6.93, "asymmetry": 0.18, "Vzz_axis": "at 16° to its shortest bond (to O)", "contact_hyperfine_field_T": null}}, "mean_isomer_shift_mm_per_s": -0.29}, "structure": {"cell": {"a": 4.863, "b": 9.871, "c": 12.564, "alpha": 89.55, "beta": 89.64, "gamma": 82.71}, "sites": [["Co", "2i", 0.1541, 0.2946, 0.115], ["Co", "2i", 0.1046, 0.2787, 0.6722], ["Sb", "2i", 0.2779, 0.824, 0.1054], ["Sb", "2i", 0.438, 0.7942, 0.6251], ["P", "2i", 0.0967, 0.3954, 0.369], ["P", "2i", 0.1873, 0.3963, 0.8815], ["P", "2i", 0.2765, 0.9205, 0.8576], ["P", "2i", 0.3548, 0.9103, 0.3888], ["O", "2i", 0.0941, 0.5457, 0.3683], ["O", "2i", 0.1403, 0.5499, 0.8766], ["O", "2i", 0.1079, 0.6537, 0.1201], ["O", "2i", 0.1957, 0.8427, 0.3052], ["O", "2i", 0.2001, 0.6436, 0.6264], ["O", "2i", 0.1307, 0.8296, 0.9364], ["O", "2i", 0.2751, 0.3184, 0.2745], ["O", "2i", 0.2836, 0.3265, 0.4611], ["O", "2i", 0.2064, 0.8695, 0.7422], ["O", "2i", 0.2337, 0.871, 0.5007], ["O", "2i", 0.1501, 0.0691, 0.8686], ["O", "2i", 0.3503, 0.3353, 0.9797], ["O", "2i", 0.2976, 0.0692, 0.3757], ["O", "2i", 0.3505, 0.3317, 0.7854], ["O", "2i", 0.3369, 0.1256, 0.6131], ["O", "2i", 0.4142, 0.1021, 0.1259]], "relaxed_in": "r²SCAN+U (U = 2.3 eV on Co)", "starting_structure": "a calculated one from the Materials Project"}, "ground_state": {"method": "r²SCAN+U", "program": "dft", "energy_above_hull_meV_per_atom": 60, "magnetic_order": "ferrimagnetic", "kind_of_order_is_decided_in_this_method": false}, "notes_on_the_results": {"notes": ["At Sb1 the calculation gives a contact hyperfine field of size 1.5 T.", "At Sb2 the calculation gives a contact hyperfine field of size 0.2 T.", "By Löwdin's projections, Sb1's valence shell holds 1.84 s and 1.58 p electrons, of which the p orbital along the axis of Vzz holds 0.63 electrons, and the two across it 0.48 each on average; Sb2's valence shell holds 0.97 s and 1.66 p electrons, of which the p orbital along the axis of Vzz holds 0.56 electrons, and the two across it 0.55 each on average. These counts move charge from anions to cations, so they compare only between sites with like neighbours, and to about 0.03 electron. In our tests an imbalance of under 0.2 electron followed the gradient poorly. In a few test crystals an s electron was worth about −19 mm/s of shift, and a p electron +1.", "The remaining notes are on the crystal's structure and ground state.", "The crystal's relaxation moved far from the starting structure.", "The magnetic order is undecided, since the lowest states are too close to rank with confidence.", "The electrons with a U may settle in several states, and this is the lowest that a search found in this cell."]}, "run_times": {"this_property": ["r²SCAN single point, 3 runs (48 atoms, spin-polarised): from 43 s (16 k-points) to 2.9 min (64 k-points) on 16 vCPUs (AMD EPYC), summing to 6.0 min.", "r²SCAN single point with electric field gradients (48 atoms, 64 k-points, spin-polarised): 2.1 min on 16 vCPUs (AMD EPYC).", "Together these used 2.2 vCPU-hours."]}}